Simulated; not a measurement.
{"series": "Guests making the same hops into vacancies of amorphous Ta₅₀N₃₂O₁₈, in which only the guest changes", "guest": "Rh", "host": "amorphous Ta₅₀N₃₂O₁₈", "what": "One Rh atom on a site of Ta, hopping into a vacancy of that site's element beside it. A real glass needn't diffuse by vacancies, which can close up, above all when it's warm.", "method": "Plane-wave PAW DFT in our DFT code, in neutral cells at the host's own lattice, with a Gaussian smearing of 0.1 eV and no vibrational terms. r²SCAN relaxed the atoms to about 0.025 eV/Å, and ran climbing-image elastic bands to 0.06, at the one k-point (¼, ¼, ¼) and without the program's default test that a top has only one unstable direction. Its energies are single points with a search for lower electronic states, on a shifted 2×2×2 mesh, with a smooth cutoff centred on 540 eV, and are extrapolated to no smearing. PBEsol and RPBE have the same structures, scaled to the host's volume in that functional, with no relaxation or search of their own, so a very low barrier can come out negative. They start from r²SCAN's state, or for a foreign guest from V to Ni afresh, with a moment on it.", "search": "The learned potential PET-MAD-S 1.6 tried 24 random vacancies, each with up to three of its nearest like atoms. 22 stayed open at both ends of a hop with a barrier, and each took its easiest such hop. r²SCAN ran 12 of them for the host's own atom, and these are among those that it confirmed. So they aren't a fair sample of all its sites, and probably favour that atom over a guest. A guest starts from that atom's band. The potential also relaxed three bowed paths for it, and r²SCAN ran the lowest that went another way, if that was about as low. Other neighbours' hops, and the vacancy's way back round the guest, weren't tried.", "definitions": "The substitution energy is that of exchanging a host atom for the guest, with both elements as reservoirs. It and the binding count from any lower state to which the host relaxed once its atom was put back (host_settled_by_eV). A vacancy's formation energy is against its own element too. The binding is positive where the guest makes the vacancy cheaper to form. The barrier is the path's top over its start. The activation over the host's own atom is the guest's barrier, less that atom's on the same hop and less the binding. An element's reference is its crystal, relaxed in each functional: face-centred cubic Rh; body-centred cubic Ta. A rate is (kT/h) exp(−barrier/kT), with that prefactor assumed, for a guest that is already at the start. It ignores the hop back, and so is no rate of diffusion. Neighbours lie within 0.45 Å of the sum of the two covalent radii. Charges and volumes are Bader's, and are null where the program warned of unstable basins at or beside the guest, and for Be, whose charges proved erratic. Moments are Hirshfeld's, and in a host that is otherwise no magnet a small one on the cell alone may be an artefact. atoms_near lists those within 3.6 Å of the guest, by their x, y and z from it in Å. band is at the one k-point, and gives each image's distance of the guest from its start in Å, and its energy in eV. Of the other bands, an unfinished one was usually stopped as too high, so its top is no saddle, and one to no well ends under 0.05 eV below its top. band's_warnings are the program's own codes. estimated_change_at_a_relaxed_volume_eV comes from the pressures and the bulk modulus, and isn't included in any value.", "lab_check": "This sort of host hasn't been checked. In metallic glasses, changes between guests in the main method's mean activation over the host's own atom missed those in measured activation energies of diffusion by 105% of their size.", "known_errors": "Sites differ, and one guest's barriers in one host scatter by a median 60% of their mean. A missed path leaves a barrier too high. Twice as many bowed paths from another seed moved 48 barriers by a mean of 0.000 eV (0.0% of their mean size). Going from the one k-point to the mesh moved 1309 barriers of voids and vacancies by a mean of 0.05 eV (5% of their mean size), and a 3×3×3 mesh then moved 16 voids' barriers by a mean of 0.02 eV (1% of their mean size). VASP's r²SCAN, on the same structures, differed from 23 barriers by a mean of 0.005 eV (0.5% of their mean size). The test of a top's order left 13 voids' barriers unchanged, 12 of them in metallic glasses. Three more, in trial cells of nitrides, gave no comparison, as the repeat found a lower start. No larger cell was tried.", "the_host": {"cells": "3 periodic cells with no surface, chosen from four or five for a low energy and no strong Bragg peak, though so small a cell can be partly ordered or demixed. Learned potentials quenched them from the melt (NEP89, under 1 GPa, at about 100 and 600 K/ps; PET-MAD-S 1.6 at about 300 K/ps), with springs to keep hot anions from pairing. The learned PET-MAD-S 1.6 annealed each briefly and kept whichever of 410 or more local disturbances, swaps of unlike atoms among them, lowered it, and r²SCAN relaxed it to about zero stress. Such a glass can still settle further, and a deposited film can be more porous, less pure or crystalline.", "atoms_in_a_cell": {"N": 36, "O": 20, "Ta": 56}, "in_r²SCAN_without_spin": {"density_g_cm3": 13.16, "one_cell's_rough_bulk_modulus_GPa": 230, "states_at_the_Fermi_level_per_eV_and_atom": 0.28, "mean_Bader_charges_e": {"N": -1.71, "O": -1.29, "Ta": 1.56}}}, "over_the_hops": {"on_Ta_sites": {"substitution_energy_eV": {"count": 4, "mean": {"r²SCAN": 0.74, "PBEsol": 0.82, "RPBE": 0.66}, "r²SCAN's_range": [-0.31, 1.85], "r²SCAN's_standard_error": 0.44, "methods'_agreement_beyond_0.05_eV": {"on_each_member's_sign": {"agree": 4, "disagree": 0}, "on_each_pair's_order": {"agree": 6, "disagree": 0}}}, "binding_to_the_vacancy_eV": {"count": 2, "mean": {"r²SCAN": -0.73, "PBEsol": -0.63, "RPBE": -0.63}, "r²SCAN's_range": [-1.07, -0.39], "r²SCAN's_standard_error": 0.34, "methods'_agreement_beyond_0.05_eV": {"on_each_member's_sign": {"agree": 2, "disagree": 0}, "on_each_pair's_order": {"agree": 1, "disagree": 0}}}, "barrier_eV": {"count": 3, "mean": {"r²SCAN": 2.08, "PBEsol": 2.03, "RPBE": 2.16}, "r²SCAN's_range": [1.92], "r²SCAN's_standard_error": 0.08, "methods'_agreement_beyond_0.05_eV": {"on_each_member's_sign": {"agree": 3, "disagree": 0}, "on_each_pair's_order": {"agree": 1, "disagree": 2}}}, "activation_over_the_host's_own_atom_eV": {"count": 1, "mean": {"r²SCAN": 0.59, "PBEsol": 0.58, "RPBE": 0.58}, "methods'_agreement_beyond_0.05_eV": {"on_each_member's_sign": {"agree": 1, "disagree": 0}}}}}, "hops": [{"hop": 1, "cell": 1, "between_sites_of": "Ta", "no_binding": "The guest's places with and without the vacancy are 1.1 Å apart, so the difference between two sites might count as binding.", "doubts": ["Some of these results are doubtful; see the notes after them."], "barrier_eV": {"r²SCAN": 2.14, "PBEsol": 1.94, "RPBE": 2.3}, "end_over_start_eV": {"r²SCAN": 2.14, "PBEsol": 1.95, "RPBE": 2.28}, "substitution_energy_eV": {"r²SCAN": 1.85, "PBEsol": 1.81, "RPBE": 1.73}, "barrier_of_the_host's_own_atom_eV": {"r²SCAN": 2.1, "PBEsol": 2.14, "RPBE": 1.8}, "vacancy's_formation_energy_with_no_guest_eV": {"r²SCAN": 0.29, "PBEsol": 0.33, "RPBE": -0.15}, "log10_of_the_hop's_rate_per_s": {"100 °C": {"r²SCAN": -16.0, "PBEsol": -13.3, "RPBE": -18.1, "spread": 4.8}, "400 °C": {"r²SCAN": -2.9, "PBEsol": -1.4, "RPBE": -4.0, "spread": 2.6}}, "in_r²SCAN": {"with_no_vacancy": {"distance_from_the_site_Å": 0.4, "neighbours": {"N": {"count": 3, "shortest_Å": 1.95, "mean_Å": 2.2}, "Ta": {"count": 12, "shortest_Å": 2.76, "mean_Å": 3.19}}, "charge_e": -0.01, "volume_Å³": 15.8, "moment_μB": 0.0}, "at_the_start": {"neighbours": {"N": {"count": 3, "shortest_Å": 2.01, "mean_Å": 2.17}, "Ta": {"count": 8, "shortest_Å": 2.46, "mean_Å": 3.08}}, "charge_e": -0.08, "volume_Å³": 16.8, "moment_μB": 0.0, "atoms_near": "N -1.07 1.70 0.00; N 1.65 -1.16 -0.35; N -1.20 -2.07 0.59; Ta 1.23 0.40 -2.10; Ta -1.63 -1.01 -1.57; N 0.65 -0.88 2.48; Ta 0.44 -2.82 -0.57; O 1.27 2.31 -1.64; Ta -2.88 -1.03 1.11; N -3.20 0.18 -0.69; Ta -0.75 2.75 -1.73; O 1.75 2.64 1.09; Ta 2.54 -1.70 1.44; Ta 1.80 1.00 2.72; Ta -0.41 3.13 1.32; N -0.19 1.73 2.99; O 3.17 0.47 1.32"}, "at_the_top": {"neighbours": {"N": {"count": 1, "shortest_Å": 2.54, "mean_Å": 2.54}, "O": {"count": 4, "shortest_Å": 2.02, "mean_Å": 2.05}, "Ta": {"count": 7, "shortest_Å": 2.61, "mean_Å": 3.19}}, "charge_e": 0.68, "volume_Å³": 14.8, "moment_μB": 0.0, "atoms_near": "O -0.73 1.14 1.50; O 0.88 -0.87 1.60; O -1.27 0.87 -1.36; O 0.79 -1.04 -1.65; N -0.75 -2.42 -0.12; Ta -1.36 -1.19 -1.88; Ta -0.39 2.59 -0.14; O 1.31 2.34 -1.12; O 2.93 0.74 0.61; Ta -0.62 -0.34 3.11; Ta 2.86 -1.04 1.44; N 2.22 -2.63 0.09; Ta -0.02 -2.98 1.73; Ta 0.67 -3.19 -1.41; Ta -2.93 1.43 1.42; N -3.58 -0.02 0.22"}, "moving_most_across_the_top": "O, 7.1 Å from the guest", "at_the_end": {"neighbours": {"N": {"count": 1, "shortest_Å": 2.54, "mean_Å": 2.54}, "O": {"count": 4, "shortest_Å": 2.02, "mean_Å": 2.05}, "Ta": {"count": 7, "shortest_Å": 2.61, "mean_Å": 3.19}}, "charge_e": 0.68, "volume_Å³": 14.8, "moment_μB": 0.0}, "jump_Å": 2.74, "neighbours_left_behind": 6, "other_atoms_that_moved_over_1_Å": [], "band": [[0.0, 0.0], [0.2, 0.38], [0.6, 1.01], [2.1, 0.82], [2.5, 0.29], [2.6, 0.46], [2.5, 0.59], [2.1, 1.12], [2.1, 1.48], [2.7], [2.7]], "other_bands'_tops_eV": ["2.59"], "moved_with_spin": false, "rise_in_the_cell's_pressure_from_start_to_top_GPa": -1.26, "estimated_change_at_a_relaxed_volume_eV": {"barrier": -0.05}}, "notes_on_the_results": {"doubts": ["The end lies under 0.05 eV below the top, on the band or in the single points, so the guest may fall straight back.", "At the end, a host atom lies over 1 Å from its place in the hop of the host's own atom."]}}, {"hop": 2, "cell": 1, "between_sites_of": "Ta", "barrier_eV": {"r²SCAN": 1.92, "RPBE": 1.96}, "end_over_start_eV": {"r²SCAN": 0.41, "PBEsol": 0.66, "RPBE": 0.67}, "substitution_energy_eV": {"r²SCAN": -0.31, "PBEsol": -0.17, "RPBE": -0.37}, "binding_to_the_vacancy_eV": {"r²SCAN": -0.39, "PBEsol": -0.35, "RPBE": -0.38}, "activation_over_the_host's_own_atom_eV": {"r²SCAN": 0.59, "PBEsol": 0.58, "RPBE": 0.58}, "barrier_of_the_host's_own_atom_eV": {"r²SCAN": 1.73, "PBEsol": 1.81, "RPBE": 1.76}, "vacancy's_formation_energy_with_no_guest_eV": {"r²SCAN": 1.15, "PBEsol": 1.38, "RPBE": 0.66}, "log10_of_the_hop's_rate_per_s": {"100 °C": {"r²SCAN": -13.1, "PBEsol": -14.7, "RPBE": -13.6, "spread": 1.6}, "400 °C": {"r²SCAN": -1.3, "PBEsol": -2.1, "RPBE": -1.5, "spread": 0.8}}, "in_r²SCAN": {"with_no_vacancy": {"distance_from_the_site_Å": 0.4, "neighbours": {"N": {"count": 2, "shortest_Å": 2.22, "mean_Å": 2.33}, "Ta": {"count": 10, "shortest_Å": 2.72, "mean_Å": 2.96}}, "charge_e": -0.79, "volume_Å³": 18.3, "moment_μB": 0.0}, "at_the_start": {"neighbours": {"N": {"count": 2, "shortest_Å": 2.13, "mean_Å": 2.17}, "Ta": {"count": 10, "shortest_Å": 2.78, "mean_Å": 2.97}}, "charge_e": -0.66, "volume_Å³": 18.1, "moment_μB": 0.0, "atoms_near": "N 1.19 1.77 0.09; N -1.91 0.86 0.74; Ta 1.84 0.92 1.87; Ta -0.71 -2.71 -0.05; Ta 2.64 0.60 -0.96; Ta -0.78 0.05 -2.79; Ta -2.78 -0.94 0.09; Ta -1.37 0.10 2.61; Ta 2.16 -1.72 1.09; N -0.41 -1.91 -2.28; Ta 0.25 2.51 -1.63; N -1.71 -1.92 1.68; Ta 1.57 -1.78 -2.02; N -2.73 -0.27 -1.86; O 1.42 -3.02 -0.40; Ta -2.66 1.75 -1.17"}, "at_the_top": {"neighbours": {"N": {"count": 2, "shortest_Å": 2.13, "mean_Å": 2.2}, "Ta": {"count": 6, "shortest_Å": 2.33, "mean_Å": 3.06}}, "charge_e": -0.4, "volume_Å³": 21.1, "moment_μB": 0.0, "atoms_near": "N 1.08 1.03 -1.52; N -2.21 0.07 -0.56; Ta 2.00 -0.46 1.11; Ta -2.07 -1.00 1.40; Ta 0.39 0.25 3.21; Ta 2.45 -0.34 -2.14; N -1.82 -2.77 0.26; Ta 0.99 2.68 1.84; N 1.80 -2.44 1.64; Ta -0.05 1.76 -2.97; N 0.31 3.47 0.13; N 3.41 0.87 -0.28; N -0.71 -1.90 2.89; Ta -0.12 -3.34 1.30; N 2.35 1.12 2.47"}, "moving_most_across_the_top": "the guest", "at_the_end": {"neighbours": {"N": {"count": 2, "shortest_Å": 2.14, "mean_Å": 2.26}, "Ta": {"count": 6, "shortest_Å": 2.51, "mean_Å": 2.8}}, "charge_e": -0.62, "volume_Å³": 18.9, "moment_μB": 0.0}, "jump_Å": 2.51, "neighbours_left_behind": 8, "other_atoms_that_moved_over_1_Å": [], "band": [[0.0, 0.0], [0.1, 0.15], [0.1, 0.38], [0.3, 0.84], [0.7, 1.31], [1.0, 1.64], [1.6, 1.95], [2.1, 1.31], [2.4, 0.77], [2.5, 0.51], [2.5, 0.4]], "other_bands'_tops_eV": ["1.95"], "moved_with_spin": false, "rise_in_the_cell's_pressure_from_start_to_top_GPa": 0.95, "estimated_change_at_a_relaxed_volume_eV": {"barrier": 0.01}}}, {"hop": 3, "cell": 2, "between_sites_of": "Ta", "no_barrier": "From both sites the guest relaxed to within 1 Å of one place, so it makes no hop between them.", "substitution_energy_eV": {"r²SCAN": 0.63, "PBEsol": 0.67, "RPBE": 0.52}, "binding_to_the_vacancy_eV": {"r²SCAN": -1.07, "PBEsol": -0.91, "RPBE": -0.89}, "barrier_of_the_host's_own_atom_eV": {"r²SCAN": 0.73, "PBEsol": 0.62, "RPBE": 0.75}, "vacancy's_formation_energy_with_no_guest_eV": {"r²SCAN": 0.76, "PBEsol": 0.92, "RPBE": 0.44}, "in_r²SCAN": {"with_no_vacancy": {"distance_from_the_site_Å": 0.3, "neighbours": {"N": {"count": 3, "shortest_Å": 2.03, "mean_Å": 2.13}, "O": {"count": 1, "shortest_Å": 2.27, "mean_Å": 2.27}, "Ta": {"count": 8, "shortest_Å": 2.59, "mean_Å": 2.96}}, "charge_e": -0.04, "volume_Å³": 16.0, "moment_μB": 0.0}, "at_the_start": {"neighbours": {"N": {"count": 3, "shortest_Å": 2.0, "mean_Å": 2.11}, "Ta": {"count": 7, "shortest_Å": 2.69, "mean_Å": 2.99}}, "charge_e": 0.06, "volume_Å³": 17.5, "moment_μB": 0.0, "atoms_near": "N -1.84 -0.78 -0.09; N 1.99 -0.15 0.44; N 0.05 0.60 2.20; O 0.38 -2.57 0.22; Ta -1.98 0.23 -1.81; O 1.67 1.33 -1.82; Ta 2.25 1.84 0.24; Ta -0.82 -2.40 -1.47; Ta 1.75 -0.57 2.47; Ta 2.29 -2.02 -0.44; Ta 0.86 -0.31 -2.95; Ta -0.01 2.50 -1.90"}}}, {"hop": 4, "cell": 3, "between_sites_of": "Ta", "no_binding": "The guest's places with and without the vacancy are 1.7 Å apart, so the difference between two sites might count as binding.", "doubts": ["Some of these results are doubtful; see the notes after them."], "barrier_eV": {"PBEsol": 2.11, "RPBE": 2.23}, "end_over_start_eV": {"PBEsol": 1.81, "RPBE": 2.05}, "barrier_of_the_host's_own_atom_eV": {"r²SCAN": 1.41, "PBEsol": 1.34, "RPBE": 1.49}, "vacancy's_formation_energy_with_no_guest_eV": {"r²SCAN": -0.07, "PBEsol": 0.82, "RPBE": -0.15}, "log10_of_the_hop's_rate_per_s": {"100 °C": {"r²SCAN": -16.5, "PBEsol": -15.6, "RPBE": -17.2, "spread": 1.6}, "400 °C": {"r²SCAN": -3.1, "PBEsol": -2.6, "RPBE": -3.5, "spread": 0.9}}, "in_r²SCAN": {"with_no_vacancy": {"distance_from_the_site_Å": 0.5, "neighbours": {"N": {"count": 3, "shortest_Å": 2.03, "mean_Å": 2.15}, "Ta": {"count": 8, "shortest_Å": 2.63, "mean_Å": 2.81}}, "charge_e": -0.41, "volume_Å³": 16.0, "moment_μB": 0.0, "cell's_moment_μB": 0.4}, "at_the_start": {"neighbours": {"N": {"count": 2, "shortest_Å": 2.13, "mean_Å": 2.24}, "Ta": {"count": 7, "shortest_Å": 2.7, "mean_Å": 2.9}}, "charge_e": -0.63, "volume_Å³": 19.9, "moment_μB": 0.0, "atoms_near": "N 1.63 1.36 0.17; N -0.18 -0.75 -2.22; Ta -0.68 -2.36 -1.12; Ta -2.27 0.18 -1.44; Ta -1.66 0.94 2.01; Ta 1.13 1.65 2.08; Ta 0.73 -1.61 2.37; O 1.63 -2.40 0.56; O -1.42 -1.22 2.36; Ta 1.27 2.40 -1.54; Ta -2.59 -1.75 0.67; N -3.24 0.25 0.55; N -0.17 3.42 -0.47; N -0.50 2.10 -2.80"}, "at_the_top": {"neighbours": {"N": {"count": 2, "shortest_Å": 2.41, "mean_Å": 2.45}, "O": {"count": 1, "shortest_Å": 2.07, "mean_Å": 2.07}, "Ta": {"count": 7, "shortest_Å": 2.49, "mean_Å": 3.0}}, "charge_e": -0.21, "volume_Å³": 17.9, "moment_μB": 0.0, "atoms_near": "O -1.06 -1.36 1.14; N 0.40 2.34 0.45; N -1.61 0.25 -1.87; Ta 2.09 -0.55 1.25; Ta -2.07 -1.45 -0.72; N 2.51 0.73 -0.40; Ta -0.64 -0.29 2.88; Ta -0.24 -1.20 -2.80; Ta 1.15 -2.81 -0.45; N 1.09 0.42 -2.97; O 0.74 -1.93 2.46; Ta 2.51 -0.68 -1.91; N -0.78 -2.90 -1.76; Ta -0.03 2.67 2.37; Ta 2.55 2.42 0.72"}, "moving_most_across_the_top": "the guest", "at_the_end": {"neighbours": {"N": {"count": 2, "shortest_Å": 2.14, "mean_Å": 2.32}, "O": {"count": 1, "shortest_Å": 1.99, "mean_Å": 1.99}, "Ta": {"count": 9, "shortest_Å": 2.44, "mean_Å": 3.07}}, "charge_e": -0.13, "volume_Å³": 15.9, "moment_μB": 0.0, "cell's_moment_μB": 0.3}, "jump_Å": 2.14, "neighbours_left_behind": 5, "other_atoms_that_moved_over_1_Å": ["O 1.8", "O 1.2"], "band": [[0.0, 0.0], [0.0, 0.08], [0.7, 1.02], [1.2, 1.25], [1.2, 1.4], [1.1, 1.61], [1.7, 2.13], [2.2, 2.02], [2.1, 2.02]], "band's_warnings": ["neb_end_point"], "other_bands'_tops_eV": ["2.55"], "moved_with_spin": false, "rise_in_the_cell's_pressure_from_start_to_top_GPa": -0.27, "estimated_change_at_a_relaxed_volume_eV": {"barrier": -0.01}}, "notes_on_the_results": {"doubts": ["At the start, a host atom lies over 1 Å from its place in the hop of the host's own atom."]}}], "run_times": ["r²SCAN relaxations and elastic bands in our DFT code, for a hop into a vacancy, 4 runs (111 atoms): 40 to 63 s each on one H200.", "searches for lower electronic states, and single points in r²SCAN, PBEsol and RPBE, in our DFT code, 10 runs (111 to 112 atoms): 46 to 208 s each on one H200.", "a search for paths on the learned potential PET-MAD-S 1.6, 4 runs (111 atoms): 77 to 779 s each on 4 vCPUs (AMD EPYC, Intel Xeon).", "r²SCAN relaxations and elastic bands in our DFT code, for a hop into a vacancy, 4 runs (111 atoms): 389 to 5,642 s each on 16 vCPUs (AMD EPYC, Intel Xeon).", "r²SCAN relaxations in our DFT code, of a guest on the host's site, 4 runs (112 atoms): 212 to 616 s each on 8 vCPUs (AMD EPYC).", "searches for lower electronic states, and single points in r²SCAN, PBEsol and RPBE, in our DFT code, 4 runs (112 atoms): 1,747 to 2,281 s each on 16 vCPUs (AMD EPYC).", "r²SCAN relaxation of an element's crystal in our DFT code, 2 runs (1 atoms): 19 to 20 s each on 8 vCPUs (AMD EPYC).", "PBEsol relaxation of an element's crystal in our DFT code, 2 runs (1 atoms): 14 to 16 s each on 8 vCPUs (AMD EPYC).", "RPBE relaxation of an element's crystal in our DFT code, 2 runs (1 atoms): 12 to 14 s each on 8 vCPUs (AMD EPYC).", "searches for lower electronic states, and single points in r²SCAN, PBEsol and RPBE, in our DFT code (112 atoms): 52 s on one H100."]}